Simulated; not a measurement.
{"formula": "Ni6InAs", "space_group": "P4/mmm", "property": "orbital make-up of the electronic states", "method": {"name": "r²SCAN, with Löwdin's projections of the states", "program": "our DFT code", "known_error": "In our tests on 61 crystals, our DFT code and VASP agreed within 0.05 eV on a centre and 1 point on a share nine times in ten, but another choice of orbitals often changes a share by 10 to 60% of itself, and typically moves a centre by 0.1 eV, or by 0.3 for an early metal's d and 0.7 for a metal's p."}, "notes": ["Our DFT code projects the states on free atoms' orbitals, made orthogonal by Löwdin's method, and our own script averages over energy, so counts and shares are approximate.", "A shell's centre is the mean energy of the middle 80% of its filled states, over all its element's atoms, and its marks are the means around their 10% and 90% points. Its count includes its share of the bonds, so a formally empty shell has one too.", "Energies are from the Fermi level, and states are counted down to −12 eV, or −17 for In 5s, In 5p, As 4s and As 4p. A shell may have gaps between its marks, so its centre is a mean and needn't be a level. Weight in a distant band can pull a mark far out, and the centre too.", "Densities of states are of both spins, and are converged to about 5%, except beside narrow peaks and in dips. Those at the Fermi level are averaged over about 0.1 eV, so beside a steep edge they take in its tail.", "The rest of the states lies in shells that aren't named, such as most elements' outer s, or in no orbital, as between the atoms. Most metals' empty p shells aren't projected on, so their neighbours' counts and shares take in part of that weight.", "These states are calculated without spin–orbit coupling, which would split In 5p."], "caution": "The crystal's structure or ground state is in some doubt; see the notes after the results.", "structure": {"cell": {"a": 3.625, "c": 7.216}, "sites": [["Ni", "1a", 0, 0, 0], ["Ni", "1b", 0, 0, 0.5], ["Ni", "4i", 0, 0.5, 0.2662], ["In", "1c", 0.5, 0.5, 0], ["As", "1d", 0.5, 0.5, 0.5]], "relaxed_in": "r²SCAN", "starting_structure": "a calculated one from the Alexandria database"}, "values": {"filled_shells": {"Ni 3d": {"electrons_per_atom": 8.9, "centre_eV": -1.82, "lower_mark_eV": -3.6, "upper_mark_eV": -0.6}, "In 5s": {"electrons_per_atom": 1.3, "centre_eV": -6.77, "lower_mark_eV": -9.2, "upper_mark_eV": -2.3}, "In 5p": {"electrons_per_atom": 2.4, "centre_eV": -4.12, "lower_mark_eV": -7.5, "upper_mark_eV": -1.9}, "As 4s": {"electrons_per_atom": 1.7, "centre_eV": -12.6, "lower_mark_eV": -13.9, "upper_mark_eV": -4.8}, "As 4p": {"electrons_per_atom": 3.7, "centre_eV": -5.78, "lower_mark_eV": -7.7, "upper_mark_eV": -2.9}}, "states_at_the_fermi_level_per_eV_per_atom": 0.58, "mean_states_per_eV_per_atom_in_ranges_from_the_fermi_level": {"−1.5 to 0 eV": 2.2, "−0.3 to 0 eV": 1.02, "0 to 0.3 eV": 0.37, "0 to 1.5 eV": 0.47}, "shares_at_the_fermi_level_percent": {"Ni 3d": 93, "As 4p": 3, "In 5s": 1, "In 5p": 1, "the rest": 3}, "states_at_the_fermi_level_per_eV_per_atom_of_its_element": {"Ni 3d": 0.71, "In 5s": 0.049, "In 5p": 0.048, "As 4s": 0.002, "As 4p": 0.13}}, "ground_state": {"method": "r²SCAN", "program": "our DFT code", "energy_above_hull_meV_per_atom": 46, "magnetic_order": "ferromagnetic", "kind_of_order_is_decided_in_this_method": false}, "notes_on_the_results": {"notes": ["Within 1.5 eV of the Fermi level the density of states, per eV and atom and averaged over about 0.1 eV, is highest (3.75) at −1.15 eV. It stays above half of that from −1.48 to −0.68 eV. Within 1.5 eV of the Fermi level it is lowest (0.27) at the upper end of that range.", "The remaining notes are on the crystal's structure and ground state.", "The magnetic order is undecided, since the lowest states are too close to rank with confidence. DFT often gives a metal weak moments that the real one lacks, so this one's may not be real."]}, "run_times": {"this_property": ["Our DFT code, r²SCAN single point with density of states (8 atoms, 500 k-points, 2,916-point k-mesh for the density of states, spin-polarised): 35 s on 16 vCPUs (AMD EPYC)."]}}